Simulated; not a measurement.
{"material": "amorphous SiO₂/largely crystalline HfO₂ with an oxide layer of 50% Ce and 50% Sn", "family": "dipole layers between amorphous silica and largely crystalline hafnia", "design": {"dopant": "Sn", "codopant": "Ce", "share": 50}, "added_cations_1e14_per_cm2": {"Ce": 3.63, "Sn": 3.63}, "method": "Learned potentials made this structure. NEP89 quenched the two films, and PET-MAD relaxed them, and then, with every mass set to 25 u, melted the middle of the stack at 5000 K, held it at 3200 K for 4.5 ps, cooled it to 1400 K in 9 ps and then to 100 K, and relaxed it. r²SCAN at 500 eV (PAW, Γ point, dipole correction) then relaxed it for up to 12 steps, towards 0.12 eV/Å. Atoms tagged 0 stayed where the potentials put them, and those tagged 2 moved as one body. The undoped stacks' and crystalline oxides' values were calculated beforehand in the DFT code, with the same PAW files. A threshold shift is the vacuum step of a blank, which is the same stack with a layer of HfO₂, less this stack's.", "check_against_measurements": "This method missed its check: for six elements, differences between mean shifts were 0.32 V off, where 0.25 was allowed and predicting no change gives 0.44. That supports a large change's direction, and not its size. The other quantities are unchecked. No measured shift was compared for Ce. No measured shift was compared for Sn.", "limits": "There is no silicon channel, gate metal or fixed charge, and the layer was put at the interface by hand. The potentials have no explicit long-range electrostatics. PET-MAD's energies favour large dipoles more than r²SCAN's do, so it probably exaggerates differences between layers. The slab's free faces can set its gap. The melt's height is fixed by an assumed volume for each oxide, which the added thickness mostly repeats.", "note": "This is one small glass. Its step scatters from glass to glass by 0.6 to 1.2 V, depending on the layer, so only the mean of many is a prediction. A state's shares are as the DFT code divides it among the atoms, and another division would give other shares.", "zero_of_the_shifts": "The blank only adds HfO₂ to HfO₂, which should shift nothing, yet its vacuum step lies 0.26 ± 0.05 V from that of the stack with no layer, for an unknown cause. So the zero of these shifts is unsure by about that much, and those from the blank were mostly more negative than the measured ones.", "threshold_shift_of_all_cells_V": {"mean": -0.331, "standard_error": 0.055, "cells": 119, "mean_from_the_stack_with_no_layer": -0.073}, "r2SCAN": {"vacuum_step_hafnia_less_silica_eV": -0.655, "slab_gap_eV": 0.319, "highest_filled_state_shares": {"Si": 0.01, "O": 0.94, "Hf": 0.03, "Ce": 0.02, "Sn": 0.0}, "lowest_empty_state_shares": {"Si": 0.0, "O": 0.03, "Hf": 0.0, "Ce": 0.97, "Sn": 0.0}, "threshold_shift_V": -1.367, "largest_force_left_eV_per_angstrom": 6.448, "dopants": {"Ce": {"effective_coordination_number": 5.26, "oxygen_bond_angstrom": 2.259, "share_of_its_oxygens_on_Si": 0.48, "share_of_its_oxygens_on_Hf": 0.62}, "Sn": {"effective_coordination_number": 4.55, "oxygen_bond_angstrom": 2.075, "share_of_its_oxygens_on_Si": 0.21, "share_of_its_oxygens_on_Hf": 0.89}}, "Si_O_Si_bridges": 40, "oxygens_on_one_Si": 16, "O_O_bonds": 1}, "structure_from_the_learned_potentials": {"cell_angstrom": [10.5, 10.5, 29.0], "elements": "Si O Si O Si O Si Si O O O Si O Si O O O Si O O O O Si O Si O O O O Si O O O O O O Si Si Si Si Si O O O O O Si O O O O O O O O O Si O O O Si Si O O O Si O Si O O Si Si O O Hf Hf O O Hf O Hf O O O O Hf Hf O Hf O Hf O O Hf O O O O O Hf O Hf O O O O Hf O O O O Hf O O Hf O O Hf Hf O O Hf O Hf Hf O Hf O O O Hf O O O Hf O O O O O O Hf Hf O Ce O Sn O Ce O O O O O O O Sn O O O O Sn O O O Ce Sn Ce", "tags": "010100001111110111111101100110010010111010000111100000100001010011010010121221122121122112221112211121211111221211112211122212121221221222121222111111111111111111111111", "positions_angstrom": [[3.743, 9.258, 7.1], [4.944, 3.744, 10.816], [0.996, 9.025, 6.258], [3.528, 1.498, 10.64], [5.669, 6.847, 7.266], [3.729, 0.395, 7.313], [1.188, 6.043, 5.939], [9.689, 3.949, 5.708], [7.256, 2.127, 14.677], [2.109, 6.446, 15.086], [1.772, 0.192, 12.378], [8.712, 1.467, 9.149], [1.443, 7.696, 10.25], [1.377, 3.687, 10.469], [6.398, 7.084, 8.691], [5.904, 10.262, 14.458], [6.568, 4.88, 12.794], [6.96, 6.36, 12.242], [0.266, 4.581, 9.734], [8.284, 10.409, 13.391], [7.301, 5.965, 10.712], [0.997, 2.148, 10.788], [3.985, 4.706, 6.06], [1.499, 3.207, 18.049], [2.033, 0.892, 10.952], [5.349, 4.508, 5.134], [6.988, 3.467, 6.968], [8.698, 2.914, 9.92], [8.78, 0.715, 10.663], [10.188, 5.199, 8.373], [9.614, 4.097, 7.335], [0.663, 8.534, 13.487], [8.946, 6.193, 8.658], [3.477, 3.138, 6.299], [1.958, 4.483, 11.736], [4.702, 2.614, 8.38], [5.801, 3.522, 12.216], [7.338, 0.492, 14.634], [4.025, 2.842, 9.837], [4.295, 1.884, 6.996], [8.474, 2.265, 11.453], [2.595, 9.152, 5.951], [4.532, 5.652, 7.311], [8.241, 4.316, 5.002], [0.747, 9.041, 7.869], [2.661, 3.655, 9.439], [4.307, 7.42, 13.303], [8.373, 8.305, 10.194], [4.544, 1.75, 15.891], [8.18, 1.117, 5.964], [0.695, 7.567, 5.592], [9.844, 1.242, 7.973], [0.072, 10.287, 5.77], [0.232, 5.026, 5.121], [1.669, 10.316, 9.827], [2.716, 5.594, 5.535], [6.854, 4.629, 5.817], [5.634, 1.477, 6.184], [7.288, 1.22, 8.375], [6.89, 2.388, 11.789], [9.772, 1.103, 6.322], [8.877, 0.775, 17.138], [5.046, 8.304, 6.763], [3.22, 8.6, 8.493], [9.363, 2.743, 12.666], [7.798, 6.94, 9.53], [6.85, 6.189, 6.326], [1.728, 8.841, 9.166], [0.929, 5.877, 7.55], [10.278, 2.436, 5.524], [2.052, 9.463, 13.433], [7.044, 1.832, 6.879], [3.04, 0.441, 17.676], [3.053, 3.091, 21.985], [5.725, 3.529, 15.359], [1.804, 6.583, 23.571], [5.907, 4.838, 23.995], [9.552, 6.645, 18.202], [0.078, 10.104, 19.739], [0.658, 4.834, 23.998], [1.805, 3.085, 23.571], [8.236, 7.199, 12.804], [8.302, 3.085, 21.986], [2.482, 10.071, 14.856], [7.279, 5.56, 18.674], [9.716, 8.333, 22.467], [7.054, 3.086, 23.572], [9.929, 10.32, 17.923], [8.528, 2.946, 19.742], [0.66, 8.334, 23.992], [4.467, 8.337, 22.467], [5.581, 10.087, 22.182], [4.175, 4.79, 20.314], [3.684, 6.365, 16.466], [4.038, 3.017, 18.385], [0.66, 1.336, 23.994], [8.301, 6.588, 21.985], [1.685, 8.847, 19.593], [9.414, 4.851, 20.35], [0.277, 4.972, 18.275], [3.1, 4.839, 23.944], [2.92, 6.472, 19.756], [0.33, 6.582, 22.182], [4.55, 7.518, 14.882], [9.67, 8.398, 20.389], [6.254, 3.064, 17.241], [5.74, 1.602, 18.521], [3.474, 4.296, 15.5], [0.332, 3.086, 22.181], [3.051, 10.085, 21.984], [1.711, 1.129, 19.994], [9.717, 4.834, 22.468], [4.572, 6.394, 18.55], [4.854, 3.189, 13.451], [5.57, 4.57, 18.559], [6.952, 7.993, 19.979], [8.351, 1.339, 23.943], [1.803, 10.084, 23.569], [2.192, 4.672, 13.869], [9.605, 1.358, 20.388], [1.336, 3.001, 14.644], [9.717, 1.336, 22.468], [5.909, 1.336, 23.997], [7.053, 6.586, 23.57], [2.618, 3.042, 19.831], [3.102, 8.336, 23.942], [8.462, 6.77, 19.898], [3.101, 1.337, 23.937], [1.619, 4.873, 20.006], [8.348, 4.837, 23.94], [4.467, 4.837, 22.468], [4.416, 1.227, 20.237], [8.352, 8.336, 23.944], [8.301, 10.087, 21.986], [8.065, 6.266, 16.702], [5.581, 3.086, 22.183], [3.052, 6.586, 21.985], [5.91, 8.338, 23.994], [3.509, 6.072, 12.837], [0.328, 10.085, 22.182], [6.519, 3.061, 19.756], [4.469, 1.336, 22.466], [7.055, 10.086, 23.573], [5.58, 6.588, 22.18], [4.438, 9.882, 15.924], [9.041, 7.576, 15.506], [3.048, 6.259, 10.684], [7.869, 1.353, 18.328], [2.517, 2.228, 16.44], [5.434, 5.278, 16.547], [4.208, 8.433, 20.159], [5.578, 10.165, 18.079], [6.782, 7.71, 17.014], [2.126, 6.152, 17.879], [3.914, 8.303, 17.243], [5.683, 7.378, 12.418], [0.187, 6.85, 14.872], [7.931, 10.495, 16.069], [7.695, 4.662, 15.4], [9.337, 3.636, 18.122], [0.241, 5.271, 13.661], [5.646, 8.202, 18.57], [10.271, 5.203, 16.235], [3.336, 8.641, 12.797], [9.744, 1.816, 16.208], [9.485, 3.452, 14.841], [3.161, 10.196, 19.66], [9.099, 9.021, 12.112]]}, "structure_after_r2SCAN": {"cell_angstrom": [10.5, 10.5, 29.0], "elements": "Si O Si O Si O Si Si O O O Si O Si O O O Si O O O O Si O Si O O O O Si O O O O O O Si Si Si Si Si O O O O O Si O O O O O O O O O Si O O O Si Si O O O Si O Si O O Si Si O O Hf Hf O O Hf O Hf O O O O Hf Hf O Hf O Hf O O Hf O O O O O Hf O Hf O O O O Hf O O O O Hf O O Hf O O Hf Hf O O Hf O Hf Hf O Hf O O O Hf O O O Hf O O O O O O Hf Hf O Ce O Sn O Ce O O O O O O O Sn O O O O Sn O O O Ce Sn Ce", "tags": "010100001111110111111101100110010010111010000111100000100001010011010010121221122121122112221112211121211111221211112211122212121221221222121222111111111111111111111111", "positions_angstrom": [[3.743, 9.258, 7.1], [4.877, 3.756, 10.798], [0.996, 9.025, 6.258], [3.467, 1.506, 10.585], [5.669, 6.847, 7.266], [3.729, 0.395, 7.313], [1.188, 6.043, 5.939], [9.689, 3.949, 5.708], [7.409, 2.445, 14.518], [2.062, 6.578, 14.995], [1.707, 0.409, 12.398], [8.711, 1.499, 9.118], [1.461, 7.59, 10.18], [1.344, 3.671, 10.431], [6.398, 7.084, 8.691], [6.134, 10.472, 14.292], [6.377, 4.982, 12.79], [6.826, 6.443, 12.178], [0.253, 4.625, 9.755], [8.527, 10.717, 13.374], [7.319, 5.968, 10.72], [0.911, 2.128, 10.617], [3.985, 4.706, 6.06], [1.466, 3.41, 17.877], [1.971, 0.916, 10.895], [5.349, 4.508, 5.134], [6.988, 3.467, 6.968], [8.67, 2.979, 9.813], [8.761, 0.802, 10.662], [10.188, 5.199, 8.373], [9.614, 4.097, 7.335], [0.648, 8.742, 13.474], [8.946, 6.193, 8.658], [3.477, 3.138, 6.299], [1.942, 4.35, 11.752], [4.702, 2.614, 8.38], [5.741, 3.551, 12.176], [7.486, 0.808, 14.511], [3.98, 2.85, 9.803], [4.295, 1.884, 6.996], [8.466, 2.387, 11.353], [2.595, 9.152, 5.951], [4.532, 5.652, 7.311], [8.241, 4.316, 5.002], [0.747, 9.041, 7.869], [2.624, 3.665, 9.394], [4.174, 7.551, 13.136], [8.349, 8.32, 10.191], [4.783, 1.843, 15.949], [8.18, 1.117, 5.964], [0.695, 7.567, 5.592], [9.844, 1.242, 7.973], [0.072, 10.287, 5.77], [0.232, 5.026, 5.121], [1.626, 10.216, 9.912], [2.716, 5.594, 5.535], [6.854, 4.629, 5.817], [5.634, 1.477, 6.184], [7.288, 1.22, 8.375], [6.897, 2.494, 11.736], [9.772, 1.103, 6.322], [8.743, 1.102, 17.324], [5.046, 8.304, 6.763], [3.22, 8.6, 8.493], [9.364, 2.992, 12.506], [7.8, 6.933, 9.519], [6.85, 6.189, 6.326], [1.715, 8.794, 9.159], [0.929, 5.877, 7.55], [10.278, 2.436, 5.524], [2.031, 9.68, 13.424], [7.044, 1.832, 6.879], [3.192, 0.779, 17.666], [3.016, 3.254, 21.804], [5.768, 3.73, 15.25], [1.767, 6.746, 23.391], [5.87, 5.001, 23.815], [9.52, 6.79, 18.0], [0.078, 10.286, 19.703], [0.62, 4.997, 23.817], [1.767, 3.248, 23.391], [8.031, 7.326, 12.823], [8.265, 3.248, 21.805], [2.54, 10.307, 14.816], [7.268, 5.782, 18.4], [9.679, 8.496, 22.287], [7.017, 3.249, 23.391], [9.873, 10.653, 17.893], [8.293, 3.058, 19.728], [0.623, 8.497, 23.811], [4.429, 8.5, 22.286], [5.544, 10.25, 22.001], [4.11, 4.967, 20.137], [3.637, 6.598, 16.337], [3.975, 3.325, 18.136], [0.622, 1.499, 23.814], [8.264, 6.752, 21.804], [1.667, 9.029, 19.429], [9.355, 4.918, 19.972], [0.288, 5.172, 18.135], [3.063, 5.002, 23.763], [2.868, 6.667, 19.636], [0.293, 6.745, 22.001], [4.516, 7.635, 14.699], [9.653, 8.535, 20.198], [6.406, 3.341, 17.11], [5.457, 1.791, 18.163], [3.389, 4.334, 15.318], [0.295, 3.249, 22.0], [3.014, 10.248, 21.803], [1.641, 1.315, 19.871], [9.68, 4.997, 22.288], [4.504, 6.611, 18.399], [4.874, 3.099, 13.43], [5.542, 4.787, 18.41], [6.94, 8.168, 19.771], [8.314, 1.502, 23.762], [1.766, 10.247, 23.388], [2.082, 4.793, 13.763], [9.518, 1.532, 20.232], [1.094, 3.23, 14.606], [9.68, 1.499, 22.287], [5.872, 1.499, 23.816], [7.016, 6.75, 23.39], [2.595, 3.237, 19.67], [3.064, 8.499, 23.761], [8.431, 6.94, 19.719], [3.064, 1.501, 23.756], [1.561, 5.066, 19.861], [8.311, 5.0, 23.759], [4.429, 5.0, 22.288], [4.334, 1.476, 20.04], [8.315, 8.499, 23.763], [8.264, 10.25, 21.805], [7.938, 6.602, 16.521], [5.543, 3.249, 22.002], [3.014, 6.749, 21.804], [5.872, 8.502, 23.814], [3.336, 6.221, 12.712], [0.291, 10.248, 22.001], [6.35, 3.308, 19.592], [4.432, 1.499, 22.285], [7.018, 10.249, 23.392], [5.543, 6.751, 22.0], [4.608, 9.974, 15.709], [9.053, 7.866, 15.381], [3.028, 6.251, 10.518], [7.628, 1.456, 18.428], [2.537, 2.402, 16.292], [5.318, 5.455, 16.362], [4.172, 8.617, 20.0], [5.559, 10.316, 17.884], [6.624, 8.007, 16.77], [2.026, 6.314, 17.745], [3.805, 8.501, 17.041], [5.52, 7.44, 12.198], [0.181, 7.08, 14.804], [8.115, 11.016, 15.997], [7.642, 4.996, 15.21], [9.405, 3.479, 17.957], [0.145, 5.54, 13.514], [5.578, 8.397, 18.433], [10.256, 5.358, 16.102], [3.279, 8.849, 12.725], [9.427, 2.68, 16.934], [9.427, 3.819, 14.576], [3.115, 10.397, 19.577], [8.982, 9.106, 12.097]]}, "run_times": ["melt and quench of 2 cells with the learned potential PET-MAD, 64 runs (168 atoms): 2,200 to 5,643 s each on 4 vCPUs (AMD EPYC, Intel Xeon).", "r²SCAN relaxation, 127 runs (168 atoms): 482 to 7,716 s each on 16 vCPUs (AMD EPYC, Intel Xeon).", "HSE06 single point, 4 runs (168 atoms): 494 to 1,278 s each on 16 vCPUs (AMD EPYC, Intel Xeon)."]}